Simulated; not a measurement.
{"step": "Ta(NH2)Br4* → Ta(NH2)Br3* + Br*", "face": "ε-TaN(10-11)", "about": "Part of a network of reactions for the thermal atomic layer deposition of TaN on itself. The slab was cut from the crystal at rev-vdW-DF2's lattice (a = 5.210, c = 2.913 Å), and is 9.2 Å thick, with its lowest 58% of atoms held and N outermost. In rev-vdW-DF2 it had the lowest surface energy of 12 endings with the film's own formula, of 4 low-index faces that aren't polar, each in its smallest cell. In rev-vdW-DF2's tests of this slab with Cl, CO and an adatom, a finer k-mesh than the energies' moved an energy of adsorption by up to 0.02 eV (0.7%), a wider cell (where the site was the same) by 0.006 eV (0.3%), and more held layers by 0.03 eV (1.1%), where the percentages are of those energies' mean size. Vibrations are taken on a rigid slab, so by the reduced mass the stretch of a bond to one of its N, other than H's, can be a quarter or more too low. The film is taken to be this form of the crystal, though it may grow in another, or be amorphous.", "method": "Plane-wave PAW DFT in our DFT code. rev-vdW-DF2 made the structures and vibrations, from starts that learned potentials proposed, and r²SCAN+rVV10, optB88-vdW and RPBE are single points on those structures. optB88-vdW is close kin to rev-vdW-DF2, so their agreement shows little, and RPBE has no dispersion, so it binds large fragments too weakly. A star marks what is adsorbed. Each fragment is alone in its cell on a clean face, where a film that grows is crowded and rough. Energies are electronic, with no zero-point energy unless they say so. The slab is Ta48N48, with its lowest 56 atoms held, in a cell of 1.12 nm² by 27.5 Å, with a dipole correction. Its k-mesh is 2×2 shifted for structures and 3×3 shifted for energies, which are extrapolated from a Gaussian smearing of 0.2 eV. Each energy had a search for lower electronic states. rev-vdW-DF2's also tested for a magnet, and the other methods have spin only where it found one. Wavenumbers are with the slab held still, so by the reduced mass the stretch of a bond to one of its atoms is too low, by up to about half where that atom is much the lighter. Reactants and products are each at their lowest found, and apart, from runs that aren't among those timed here. Atoms count as bonded within 1.22 times the sum of their covalent radii plus 0.1 Å, and hollows of different stacking aren't told apart.", "search": "The learned potential PET-MAD began 18 scans and 40 guesses with the bonds half made, and refined the lowest, which it also tried at 24 other places. Another learned potential climbed from 32 copies of the lowest tops. DFT tried 2 of the lowest paths, and a lower one may exist. Moves between sites and conformers are taken to be faster than the step. One calculator jumped between all these structures, which is the likely cause of any warning on its trajectory's energy.", "known_errors": ["Against 15 barriers of small molecules on Ru, Rh, Ir and NiAl, derived from measurements (three are those of functionals that match molecular beams, one of them RPBE), the mean absolute error was 0.41 eV (46% of the mean size) in rev-vdW-DF2, 0.50 (55%) in r²SCAN+rVV10, 0.35 (39%) in optB88-vdW and 0.16 (18%) in RPBE. On average rev-vdW-DF2 put the 7 from the gas 0.56 eV (77%) too low, the 5 splittings on the surface 0.29 eV (31%) too low and the 3 recombinations 0.28 eV (22%) too high. In rev-vdW-DF2, 29 differences between them of over 0.2 eV (0.87 on average) were 58% off, and 86% had the right sign. So rev-vdW-DF2 missed our pass mark (0.2 eV and 25%, with differences under 50% off and 85% right in sign). RPBE met it. Trends between faces are barely tested. No measured case had a halogen, a precursor or a large ligand, or was on Mo or a silicide.", "In all 26 whole reactions that were checked against tabulated enthalpies (of metal halides, carbonyls and RuO₄), all four methods put the way from the gaseous precursor to the film too far uphill, by a mean 1.6 to 1.9 eV a molecule (47% to 57% of the mean size). Their spread doesn't show this error, and how it's shared among the steps is unknown.", "A random 162 steps were searched again on PET-MAD alone, about three times as hard and from another seed. In rev-vdW-DF2 its top was over 0.1 eV lower (about 14% of a typical barrier) in 24, and that much higher in 11. Only 10 of the lower ones were converged saddles that lead to the products, and those were at most 0.5 eV lower.", "As a test of the program alone, VASP made r²SCAN+rVV10 single points on the same structures for 1099 steps of smaller fragments without spin. Its barriers differed from our DFT code's by a mean 0.004 eV (0.6% of their mean size), and by at most 0.03."], "outcome": "On the lowest proposed path DFT found no saddle, and its start relaxed straight to the products. The top is no stationary point: DFT relaxed it with its reacting coordinates held where PET-MAD's path was highest, and with springs on any other bond within the adsorbate that was about to part.", "rates": {"about": "By transition-state theory, at kT/h over the highest in free energy of the top and the two sides, with no tunnelling, diffusion or count of equivalent paths. Where two fragments meet, a constant is per site, and is to be multiplied by both coverages. The adsorbate's atoms vibrate harmonically on a rigid slab, with imaginary modes and those under 50 cm⁻¹ raised to that, which understates the entropy of what is loosely bound.", "°C": [200, 300, 400], "backward": {"rev-vdW-DF2_zero_point_change_to_the_top_eV": -0.01, "rev-vdW-DF2_prefactor_over_the_top_at_300_°C_per_s": "1.1e+12", "log10_rate_constant_per_s": {"rev-vdW-DF2": [-6.5, -3.3, -1.0], "r²SCAN+rVV10": [-7.7, -4.3, -1.9], "optB88-vdW": [-6.8, -3.5, -1.2], "RPBE": [-5.8, -2.7, -0.5], "range": [1.9, 1.6, 1.4], "range_without_RPBE": [1.2, 1.0, 0.9]}}}, "in_rev-vdW-DF2": {"apart": {"Ta(NH2)Br3*": "Ta to 1 N and 4 Ta; Br to 1 Ta (×2); Br to 2 Ta; N to 1 Ta", "Br*": "Br to 2 Ta"}, "along_the_path": {"top": {"eV_against_the_top_on_the_structures_mesh": 0.0, "parting_Ta1–Br3_Å": 3.2, "bonded": "Ta to 1 N and 2 Ta; Br to 2 Ta; Br to 1 Ta (×2); N to 2 Ta"}, "after": {"eV_against_the_top_on_the_structures_mesh": -0.36, "parting_Ta1–Br3_Å": 5.1, "bonded": "Ta to 1 N and 2 Ta; Br to 2 Ta (×2); Br to 1 Ta; N to 2 Ta"}}, "at_the_top": {"bonds_to_the_slab_Å": {"Ta1–N(s)": [1.97], "Ta1–Ta(s)": [2.89, 3.05], "Br2–Ta(s)": [2.66, 3.17], "Br3–Ta(s)": [2.63], "Br5–Ta(s)": [2.69], "N6–Ta(s)": [2.43, 2.47]}, "own_bonds_Å": {"Ta1–Br2": 2.74, "Ta1–Br3": 3.2, "Ta1–Br4": 2.51, "Ta1–Br5": 2.65, "Ta1–N6": 2.12, "N6–H7": 1.04, "N6–H8": 1.03}, "bader_charge_e": -0.87, "bader_charges_e": {"Ta1": 1.85, "Br2": -0.55, "Br3": -0.56, "Br4": -0.54, "Br5": -0.51, "N6": -1.35, "H7": 0.42, "H8": 0.37}, "work_function_eV": {"clean": 4.28, "with_it": 4.91}, "d_band_centre_of_the_bonded_atoms_when_clean_eV": 0.88, "largest_move_of_a_slab_atom_Å": 0.16, "wavenumbers_cm-1": "27i 35 52 56 63 76 88 97 112 132 145 153 164 177 244 273 288 501 544 798 874 1470 3068 3266", "structure_Å": "Ta1 0.00 0.00 1.74; Br2 2.39 1.35 1.67; Br3 2.27 -2.24 1.97; Br4 0.38 0.16 4.22; Br5 -2.58 0.50 2.12; N6 -0.96 -1.72 0.94; H7 -0.30 -2.52 0.99; H8 -1.80 -2.04 1.44; Ta(s) 1.18 -0.09 -0.89; Ta(s) -2.10 -0.05 -0.46; N(s) -0.35 1.03 0.10; Ta(s) 3.35 2.53 -0.51; Ta(s) 3.28 -2.60 -0.43; Ta(s) -0.76 -2.71 -1.26"}}, "notes": ["Ta(NH2)Br4* has no energy, as it relaxed to Ta(NH2)Br2* + 2 Br*."], "run_times": ["a search for a fragment's poses with the learned potential PET-MAD (104 atoms): 996 s on 16 vCPUs (AMD EPYC).", "a search for a step's saddles with the learned potential PET-MAD (104 atoms): 1,967 s on 16 vCPUs (Intel Xeon).", "rev-vdW-DF2 search for a saddle and its ends in our DFT code, with the learned potential PET-MAD choosing the steps (104 atoms): 1,988 s on 16 vCPUs (Intel Xeon).", "rev-vdW-DF2 relaxation of a slab in our DFT code (96 atoms): 72 s on 16 vCPUs (AMD EPYC).", "rev-vdW-DF2 single point on a slab in our DFT code, with a search for lower electronic states, 3 runs (96 to 104 atoms): 88 to 674 s each on 16 vCPUs (AMD EPYC, Intel Xeon).", "r²SCAN+rVV10 single point on a slab in our DFT code, with a search for lower electronic states, 2 runs (96 to 104 atoms): 280 to 1,432 s each on 16 vCPUs (AMD EPYC, Intel Xeon).", "optB88-vdW single point on a slab in our DFT code, with a search for lower electronic states, 2 runs (96 to 104 atoms): 101 to 127 s each on 16 vCPUs (AMD EPYC, Intel Xeon).", "RPBE single point on a slab in our DFT code, with a search for lower electronic states, 2 runs (96 to 104 atoms): 103 to 134 s each on 16 vCPUs (Intel Xeon).", "searches for saddles and their ends with a learned potential, and not DFT (104 atoms): 18 s on one shared H100.", "rev-vdW-DF2 force constants of an adsorbate by finite differences in our DFT code, 2 runs (104 atoms): 558 to 939 s each on 16 vCPUs (AMD EPYC, Intel Xeon)."]}